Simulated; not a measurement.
{"formula": "ZrCoNi2", "space_group": "P4/mmm", "property": "Bader charges", "method": {"name": "r²SCAN, with Bader's analysis of the density", "program": "our DFT code", "known_error": "In our tests on over 100 crystals, our DFT code's and VASP's mean charges of an element differed by 0.01 e in the median, and by about 0.3 e at most, in perchlorates, where our DFT code's match a calculation with all the electrons."}, "notes": ["A Bader charge is not an oxidation state: in a salt it's usually smaller, and in an alloy it also counts how the atoms share the space.", "Our own script averages the atoms' charges, and gives any maximum of the density on a bond between two like atoms of a non-metal or metalloid to those atoms.", "Electrons between the atoms, as in an electride, count as an atom's unless the density has a maximum there.", "The remaining notes are on the crystal's structure and ground state.", "r²SCAN puts the magnetic metals Cr, Fe and Co too low in energy beside many of their compounds, so one that has been made can seem unstable, most of all where that element is among its competing phases.", "r²SCAN can give a metal moments that are too large, or that the real one lacks, and can choose the wrong order."], "structure": {"cell": {"a": 3.677, "c": 3.787}, "sites": [["Zr", "1a", 0, 0, 0], ["Co", "1c", 0.5, 0.5, 0], ["Ni", "2e", 0, 0.5, 0.5]], "relaxed_in": "r²SCAN", "starting_structure": "a calculated one from the Alexandria database"}, "values": {"mean_charges_e": {"Zr": 1.54, "Co": -0.44, "Ni": -0.55}, "mean_basin_volumes_Å3": {"Zr": 12.0, "Co": 13.0, "Ni": 13.1}}, "ground_state": {"method": "r²SCAN", "program": "our DFT code", "energy_above_hull_meV_per_atom": 103, "magnetic_order": "ferromagnetic"}, "run_times": {"this_property": ["Our DFT code, r²SCAN single point with Bader charges (4 atoms, 3,888 k-points, spin-polarised): 2.1 min on 4 vCPUs (Intel Xeon)."]}}